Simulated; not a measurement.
{"title": "GaBr leaving (*As)₂(*AsBr)GaBr, on bare GaAs(110) (after 1 Br₂)", "sort": "desorption of a product", "process": "chemical etching, by neutral molecules or atoms in a vacuum, with no ions, light or solvent", "equation": "(*As)₂(*AsBr)GaBr → the surface without it + GaBr(g)", "notation": "A star marks an atom that is bound to the rest of the solid, a dot a dangling bond, and (g) one molecule or atom in the gas.", "surface": "bare GaAs(110). The surface had already been through *Ga + *As + Br₂(g) → *Ga–Br + *As–Br. Each earlier step gave the lowest such product that a search found, whatever its barrier.", "series": [{"series": "A surface atom desorbs with its end groups (the earlier steps: 1 × Br₂ on one cation; what leaves with it: Br)", "what_changes": "the surface and its site", "here": "bare GaAs(110); Ga"}, {"series": "A surface atom desorbs with its end groups (the surface: bare GaAs(110); the earlier steps: 1 × X₂ on one Ga; what leaves with it: X; the atom: Ga)", "what_changes": "the halogen X", "here": "Br"}], "method": {"slab": "The slab was cut from the bulk crystal, with 5 atomic layers and a bare, relaxed back. The lowest 2 are held. For this record DFT relaxed all but the 24 held atoms of the slab's 62 (Ga₃₀As₃₀Br₂), in a periodic cell of 11.98 by 11.30 Å at 90° (1.35 nm²) that is 25 Å high. The cell's sides and the held atoms' places were set beforehand, with our DFT code, another plane-wave PAW code.", "dft": "Plane-wave PAW DFT in VASP 6.6.1, with a cutoff of 500 eV, a 2×2 mesh of k-points shifted from Γ by 0.5 and 0.5 of a step, Gaussian smearing of 0.01 eV and a dipole correction. Each gas is one molecule in a box, at the same cutoff. The PAW datasets are VASP's As_GW, As_d, Br_GW and Ga_d, whose projectors are applied in real space on slabs. Of an element's two, the one with the d shell as valence is for its atoms in the bonds that the search named, those that leave, those bound to N, O or F before the step, and a gas's. Structures were converged on r²SCAN+rVV10's own forces, to 0.045 eV/Å unless a doubt says otherwise, by our optimiser, in which a learned potential only chooses the next point. Each energy is then a single point from a fresh start, with its total moment held at a whole number. Where a closed shell on a slab had orbitals that polarise easily, or a narrow gap, a start with opposed moments was tried too, and a triplet if that won, if the gap was narrow or, in r²SCAN+rVV10, if one atom had filled and empty levels close together. A molecule with a small gap was tried at other total moments. Other methods began from r²SCAN+rVV10's moments, and on a slab kept an open shell's total. The lowest state is given, and that search can miss a lower one. The values in HSE06-D3(BJ), rev-vdW-DF2 and RPBE are such single points on r²SCAN+rVV10's structures, and not those methods' own minima or saddles. RPBE has no dispersion term, so can put a state that dispersion binds, as it does a large adsorbed molecule, far too high. Short launches in RPBE start each run, seed its spins, and print the charges of r²SCAN+rVV10's orbitals, which they then hold still. Their energies and forces, of which VASP can warn, aren't used. HSE06's exact exchange is on VASP's coarser grid (PRECFOCK = Fast), which by an estimate puts about 1% of such cases off by 0.02 to 0.05 eV, or over 10% of a small value.", "search": "Paths were searched with the potential PET-MAD (PET-MAD-S 1.6, learned from r²SCAN without spin), with D3(BJ) added. From 1 choice of reacting atoms it relaxed 95 poses with the bonds half made, tried to climb from 3 of them to saddles, and drove the bonds from 10 other starts, and found 10 paths, repeats included. 3 of the lowest paths were then tried in DFT. The record gives the lowest, preferring those without side reactions. Each saddle has a negative curvature in DFT, and was followed down on both sides. A lower path, or another reaction altogether, may exist. Beside those counts, a second search from 21 new starts, with another learned potential, offered DFT two further paths. The path that is given came from it. The lowest product was also sought by a second search, from new starts.", "zero_point_terms": "They are harmonic, from the vibrations of 13 atoms at and around the reacting bonds, with all the others held. DFT's are from central differences of 0.03 Å, which soften the turning of an X–H, so that a free H₂'s or HF's reads up to about 200i cm⁻¹. "}, "known_errors": ["This sort of step hasn't been checked against measurements. Where 17 saddles from the same search were set against experiments, mostly for small molecules on silicon and metals, r²SCAN+rVV10's energy from the gas was off by 0.38 eV on average (70% of their mean size), and too low in 16. These checks, and any counts of repeated searches, are from calculations in our DFT code, another code. The quickest 26 of 28 steps that were searched afresh in both codes had the same sort of outcome, though in one a search found only a part of the path. Their r²SCAN+rVV10 barriers and other energies differed by a mean 0.018 eV (under 2%), and by at most 0.05 eV but for two reaction energies (0.13 and 0.28 eV), whose searches probably found different products. The other 2 weren't compared.", "In a random 44 steps with a whole barrier, a harder search from another seed moved that by a mean 0.04 eV (3%), and lowered no highest saddle by over 0.05 eV, but in two it found only a barrier 0.3 or 0.5 eV (5 or 48%) higher. Of eight with a partial or stray path, it lowered one by 1.05 eV (75% of those barriers' mean). Of 11 with no barrier, it gave a saddle in one. ", "Energies are electronic ones, extrapolated to no smearing, with no zero-point, thermal or entropy terms and no spin–orbit coupling. They hold for this slab and coverage, and the slab's size wasn't varied for this case.", "A surface that earlier steps prepared may not be in its lowest form. "], "doubts": ["Some of these results are doubtful; see the notes after them."], "reacting_bonds": {"mechanism_searched": "The reacting Ga atom and its Br are drawn away from every atom that holds them. They may rest on others before they desorb.", "site_and_mechanism": "directly", "bonds_to_break": ["Ga49–As43", "Ga49–As55", "Ga49–As59"]}, "outcome": "One saddle was found on the path. The step's largest rise is from the surface before the step to the products apart. The group first moves to another site (Ga49–Ga53 and Ga49–As60 formed), so the saddles are those of that move, and not of its leaving.", "values": [{"quantity": "barrier, for a move to another site", "definition": "The energy of the saddle less that of the surface before the step.", "eV": {"r²SCAN+rVV10": 2.47, "HSE06-D3(BJ)": 2.67, "rev-vdW-DF2": 2.07, "RPBE": 1.95}, "agreement": "The slab's 3 methods with dispersion span 0.60 eV, or 24% of r²SCAN+rVV10's value.", "zero_point_term_to_add_eV": {"r²SCAN+rVV10": -0.05}}, {"quantity": "reverse barrier, for a move to another site", "definition": "The energy of the saddle less that of the path's end.", "eV": {"r²SCAN+rVV10": 0.94, "HSE06-D3(BJ)": 1.01, "rev-vdW-DF2": 0.98, "RPBE": 1.11}, "agreement": "The slab's 3 methods with dispersion span 0.07 eV, or 7% of r²SCAN+rVV10's value.", "zero_point_term_to_add_eV": {"r²SCAN+rVV10": -0.02}}, {"quantity": "largest rise", "definition": "Each method's own largest rise from one state to a later one, between the reactants and the products, among the states that it calculated. In r²SCAN+rVV10 it's from the surface before the step to the products apart.", "eV": {"r²SCAN+rVV10": 2.73, "HSE06-D3(BJ)": 2.94, "rev-vdW-DF2": 2.07, "RPBE": 1.95}, "agreement": "The slab's 3 methods with dispersion span 0.87 eV, or 32% of r²SCAN+rVV10's value.", "zero_point_term_to_add_eV": {"r²SCAN+rVV10": -0.05}}, {"quantity": "reaction energy", "definition": "The energy of the products apart less that of the surface before the step. It's negative where the step releases energy. The surface after is the lowest of 2 relaxed forms.", "eV": {"r²SCAN+rVV10": 2.73, "HSE06-D3(BJ)": 2.94, "rev-vdW-DF2": 2.03, "RPBE": 1.3}, "agreement": "The slab's 3 methods with dispersion agree on the sign, and span 0.91 eV, or 33% of r²SCAN+rVV10's value. RPBE, without dispersion, has the same sign as r²SCAN+rVV10.", "zero_point_term_to_add_eV": {"r²SCAN+rVV10": -0.05}}, {"quantity": "reaction energy before anything leaves, for a move to another site", "definition": "The energy of the path's end less that of the surface before the step.", "eV": {"r²SCAN+rVV10": 1.53, "HSE06-D3(BJ)": 1.66, "rev-vdW-DF2": 1.1, "RPBE": 0.84}, "agreement": "The slab's 3 methods with dispersion agree on the sign, and span 0.56 eV, or 37% of r²SCAN+rVV10's value. RPBE, without dispersion, has the same sign as r²SCAN+rVV10.", "zero_point_term_to_add_eV": {"r²SCAN+rVV10": -0.03}}, {"quantity": "desorption energy of what leaves", "definition": "The energy of the products apart less that of the path's end. It includes the surface's relaxation afterwards, and no barrier to it was searched for.", "eV": {"r²SCAN+rVV10": 1.2, "HSE06-D3(BJ)": 1.28, "rev-vdW-DF2": 0.94, "RPBE": 0.46}, "agreement": "The slab's 3 methods with dispersion agree on the sign, and span 0.34 eV, or 28% of r²SCAN+rVV10's value. RPBE, without dispersion, has the same sign as r²SCAN+rVV10.", "zero_point_term_to_add_eV": {"r²SCAN+rVV10": -0.02}}], "notes": ["A separate search over sites and conformers found no product of this equation alone that lies more than 0.05 eV below this path's.", "HSE06-D3(BJ)'s values, and any that build on them, are less sure for the saddle, where r²SCAN+rVV10's gap is under 0.3 eV, since exact exchange on so few k-points can open a false gap."], "states": {"about": "All of these are r²SCAN+rVV10's, unless a key names another method. An atom's number is its place in the cell, and a bonded neighbour is any atom within about 1.3 times the sum of the covalent radii, which at a saddle can be a mere contact. Energies count from the surface before the step, with any arriving gas far away. An imaginary wavenumber is from DFT's curvature along a direction that the optimiser's model gave, so its size is roughly a lower limit. An atom's moment is that within its Voronoi cell. A slab's gap and edges are those of the whole thin slab at its k-points, surface states and underside included, so they aren't the material's own. Those points omit Γ, so they can overstate even the slab's gap, and serve only to compare states. Where a molecule has no bound empty level, its LUMO is a state of its box. The dipole is the whole cell's, and is positive where its positive end is on top. Bader's charges are from VASP's smooth valence density, in basins that critic2 found, and in tests lay up to 0.23 e from those of our DFT code (about 6% of Si's, and 10% of H's). ", "in_order": [{"state": "the surface before the step", "is": "a minimum", "energy_eV": 0.0, "lengths_Å": {"Ga49–As43": 2.46, "Ga49–As55": 2.55, "Ga49–As59": 2.42}, "bonded_neighbours_Å": {"As43": "Ga28 2.44, Ga39 2.45, Ga37 2.46, Ga49 2.46", "Ga49": "Br61 2.33, As59 2.42, As43 2.46, As55 2.55", "As55": "Br62 2.36, Ga51 2.45, Ga40 2.46, Ga49 2.55", "As59": "Ga53 2.40, Ga49 2.42, Ga38 2.45"}, "bader_charges_e": {"As43": -0.71, "Ga49": 0.87, "As55": -0.2, "As59": -0.56}, "gap_eV": {"r²SCAN+rVV10": 1.69, "HSE06-D3(BJ)": 2.05}, "band_edges_from_the_vacuum_eV": {"r²SCAN+rVV10": {"highest_filled": -5.9, "lowest_empty": -4.21}, "HSE06-D3(BJ)": {"highest_filled": -6.09, "lowest_empty": -4.04}}, "dipole_e_Å": -0.28}, {"state": "the path's start", "is": "a minimum", "energy_eV": 0.0, "lengths_Å": {"Ga49–As43": 2.47, "Ga49–As55": 2.56, "Ga49–As59": 2.42}}, {"state": "the saddle", "is": "a saddle", "energy_eV": 2.47, "lengths_Å": {"Ga49–As43": 3.44, "Ga49–As55": 5.28, "Ga49–As59": 3.0}, "bonded_neighbours_Å": {"As43": "Ga28 2.44, Ga37 2.45, Ga39 2.49", "Ga49": "Br61 2.32, As60 2.61, As59 3.00", "As55": "Br62 2.43, Ga51 2.43, Ga40 2.48", "As59": "Ga53 2.43, Ga38 2.48, Ga49 3.00"}, "bader_charges_e": {"As43": -0.61, "Ga49": 0.7, "As55": -0.05, "As59": -0.4}, "moments_muB": {"cell": 2.0, "As59": 0.74, "Ga49": 0.26, "As60": 0.13, "As43": 0.11}, "gap_eV": {"r²SCAN+rVV10": 0.15, "HSE06-D3(BJ)": 0.42}, "dipole_e_Å": -0.19, "other_bonds_since_the_reactants": "Ga49–As60 formed"}, {"state": "the path's end", "is": "a minimum", "energy_eV": 1.53, "lengths_Å": {"Ga49–As43": 4.44, "Ga49–As55": 6.74, "Ga49–As59": 3.69}, "bonded_neighbours_Å": {"As43": "Ga28 2.44, Ga37 2.47, Ga39 2.60, As59 2.58", "Ga49": "Br61 2.30, Ga53 2.52, As60 2.63", "As55": "Ga51 2.45, Ga40 2.49, Br62 2.46", "As59": "Ga38 2.53, Ga53 2.54, As43 2.58"}, "bader_charges_e": {"As43": -0.54, "Ga49": 0.64, "As55": -0.08, "As59": -0.32}, "gap_eV": {"r²SCAN+rVV10": 1.45, "HSE06-D3(BJ)": 1.84}, "dipole_e_Å": -0.28, "other_bonds_since_the_reactants": "As43–As59, Ga49–Ga53, Ga49–As60 and Ga52–Br62 formed"}, {"state": "the surface after the step", "is": "a minimum", "bonded_neighbours_Å": {"As43": "Ga28 2.44, Ga37 2.47, Ga39 2.63, As59 2.60", "As55": "Ga51 2.43, Ga40 2.49, Br62 2.44", "As59": "Ga53 2.45, Ga38 2.56, As43 2.60"}, "bader_charges_e": {"As43": -0.53, "As55": -0.09, "As59": -0.3}, "gap_eV": {"r²SCAN+rVV10": 1.41, "HSE06-D3(BJ)": 1.8}, "band_edges_from_the_vacuum_eV": {"r²SCAN+rVV10": {"highest_filled": -5.62, "lowest_empty": -4.21}, "HSE06-D3(BJ)": {"highest_filled": -5.79, "lowest_empty": -3.98}}, "dipole_e_Å": -0.05, "other_bonds_since_the_reactants": "As43–As59 formed"}, {"state": "the leaving gas", "is": "a molecule of GaBr", "bonded_neighbours_Å": {"Ga49": "Br61 2.36"}, "bader_charges_e": {"Ga49": 0.59}, "homo_lumo_gap_eV": {"r²SCAN+rVV10": 4.37, "HSE06-D3(BJ)": 4.85}}]}, "structures": {"about": "Positions in Å of the reacting groups and the atoms that hold them, with the vacuum along +z. The minima and saddles are r²SCAN+rVV10's. The slab is periodic in its plane, so two bonded atoms may be printed a cell apart.", "the path's start": "Ga28 3.97 11.28 10.26; Ga37 2.02 8.44 12.33; Ga38 2.00 14.05 12.32; Ga39 5.95 8.44 12.36; Ga40 5.98 14.15 12.13; As43 3.99 9.91 12.28; Ga49 3.74 11.35 14.27; Ga51 8.17 11.64 13.81; Ga53 0.01 11.71 13.84; As55 5.94 12.63 14.06; As59 1.95 12.96 14.52; As60 1.99 7.22 14.49; Br61 4.03 10.11 16.22; Br62 6.12 14.27 15.76", "the saddle": "Ga28 3.97 11.24 10.30; Ga37 2.06 8.53 12.09; Ga38 2.08 13.97 12.28; Ga39 5.87 8.57 12.38; Ga40 6.06 14.07 12.26; As43 3.90 10.10 12.46; Ga49 1.87 9.65 15.19; Ga51 8.20 11.76 13.84; Ga53 0.14 11.52 13.87; As55 6.05 12.77 14.37; As59 2.36 12.44 14.21; As60 1.98 7.22 14.24; Br61 3.49 9.79 16.85; Br62 6.83 14.68 15.65", "the path's end": "Ga28 3.96 11.30 10.22; Ga37 1.92 8.45 12.12; Ga38 2.20 13.81 12.33; Ga39 5.87 8.65 12.47; Ga40 6.13 14.13 12.28; As43 3.73 10.12 12.34; Ga49 0.82 9.24 15.58; Ga51 8.41 11.80 13.89; Ga53 0.31 11.16 14.03; As55 6.33 12.95 14.47; As59 2.74 11.91 13.92; As60 1.90 7.21 14.28; Br61 1.20 8.81 17.81; Br62 7.26 14.90 15.63"}, "notes_on_the_results": {"doubts": ["The total spin changes between the path's start and the saddle. The crossing between the spin states wasn't calculated, and may lie higher or slow the step.", "The total spin changes between the saddle and the path's end. The crossing between the spin states wasn't calculated, and may lie higher or slow the step.", "The single point of the saddle has a force of 0.17 eV/Å, where the run that made its structure had 0.02."]}, "run_times": ["search for the lowest product with the learned potential PET-MAD and D3(BJ), 2 runs (62 atoms): 76 to 135 s each on 16 vCPUs (AMD EPYC).", "r²SCAN+rVV10 relaxation in VASP, with the learned potential PET-MAD choosing the steps, 7 runs (60 to 62 atoms): 416 to 2,172 s each on 32 vCPUs (AMD EPYC, Intel Xeon).", "r²SCAN+rVV10 single point in VASP, after a rough start in RPBE, 11 runs (60 to 62 atoms): 388 to 4,360 s each on 32 vCPUs (AMD EPYC).", "r²SCAN+rVV10 relaxation of a molecule in VASP, with the learned potential PET-MAD choosing the steps, 2 runs (2 atoms): 78 to 223 s each on 8 vCPUs (AMD EPYC).", "r²SCAN+rVV10 single point of a molecule in VASP, after a rough start in RPBE, 2 runs (2 atoms): 115 to 199 s each on 8 vCPUs (AMD EPYC).", "relaxations with the learned potential PET-MAD and D3(BJ) (62 atoms): 36 s on 8 vCPUs (AMD EPYC).", "search for the step's paths with the learned potential PET-MAD and D3(BJ) (62 atoms): 772 s on 16 vCPUs (AMD EPYC).", "starts for a second search with the learned potential PET-MAD and D3(BJ) (62 atoms): 58 s on 8 vCPUs (AMD EPYC).", "searches for saddles and their ends with a learned potential, and not DFT (62 atoms): 37 s on one shared H100.", "single points on a second search's paths with the learned potential PET-MAD and D3(BJ) (62 atoms): 27 s on 4 vCPUs (AMD EPYC).", "r²SCAN+rVV10 search for saddles and their ends in VASP, with the learned potential PET-MAD choosing the steps (62 atoms): 29,196 s on 32 vCPUs (AMD EPYC).", "first guesses at the step's saddles with the learned potential PET-MAD and D3(BJ) (62 atoms): 92 s on 16 vCPUs (AMD EPYC).", "relaxations with a learned potential, and not DFT (60 atoms): 9 s on one shared H100.", "checks of the proposed structures with the learned potential PET-MAD and D3(BJ) (62 atoms): 19 s on 8 vCPUs (Intel Xeon).", "rev-vdW-DF2 single point of a molecule in VASP, after a rough start in RPBE (2 atoms): 226 s on 8 vCPUs (Intel Xeon).", "RPBE single point of a molecule in VASP, after a rough start in RPBE (2 atoms): 97 s on 8 vCPUs (Intel Xeon).", "HSE06-D3(BJ) single point of a molecule in VASP, after a rough start in RPBE (2 atoms): 52 s on 8 vCPUs (Intel Xeon).", "rev-vdW-DF2 single point in VASP, after a rough start in RPBE, 4 runs (60 to 62 atoms): 800 to 1,243 s each on 32 vCPUs (AMD EPYC, Intel Xeon).", "RPBE single point in VASP, after a rough start in RPBE, 4 runs (60 to 62 atoms): 184 to 614 s each on 32 vCPUs (AMD EPYC).", "HSE06-D3(BJ) single point in VASP, after a rough start in RPBE, 4 runs (60 to 62 atoms): 1,934 to 7,992 s each on 32 vCPUs (AMD EPYC).", "r²SCAN+rVV10 force constants by finite differences in VASP, 4 runs (60 to 62 atoms): 9,048 to 22,673 s each on 32 vCPUs (AMD EPYC).", "r²SCAN+rVV10 force constants by finite differences in VASP (2 atoms): 612 s on 8 vCPUs (Intel Xeon)."]}